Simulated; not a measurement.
{"series": "ZrO2, in a cell of 32 formula units, as a (011) film", "what_changes": "the strain", "about": "These values are gathered from the members' own records, and the series may have further members that aren't given here. A pair of members is compared in the methods that have both. The methods disagree on it if two put it in opposite orders, each by more than any stated margin, and it's otherwise too close to tell if one is within that margin. Signs are counted likewise. A percentage is null where the mean size is within the margin. Agreement between methods doesn't show that they're right.", "quantities": [{"quantity": "the monoclinic (P2₁/c) phase's energy over that of the polar phase in the film's named orientation, in meV per formula unit", "methods_and_checks": ["DFT, from structures that the learned potential PET-MAD proposed. Each semilocal functional has its own relaxations, and any other method is a single point on those of r²SCAN+rVV10. A film is a bulk cell, strained from its own composition's stress-free polar phase. This phase takes its lowest orientation on that plane in r²SCAN+rVV10, while the polar one that it's set against isn't turned. The other methods mostly keep that orientation, which needn't be their lowest. The nearest checks against measurements follow, for r²SCAN+rVV10. The tetragonal phase's energy over the monoclinic's at 0 K, against the heats of that change in hot HfO2 and ZrO2: 28% too high on 2 values (mark 30%); the change is 98% off. This missed our marks. Whether the dopants with which one lab found a high remanent polarisation (Y, La, Sr, Ba, Nd, Sm and Er) favour polar over monoclinic HfO2, at 6.25%, more than those with a low one (Al, Ga, In, Mg, Co and Ni): 42 of 42 pairs go the right way. This met our marks. The order within either group wasn't tested. Which way HfO2's phases move with more Y, Sr, Ba, Mg or Ce, against experiment: 5 of 6 go the right way. This met our marks. The wrong one is Mg's."], "members": [{"member": "-3%", "r²SCAN+rVV10": -84.4, "r²SCAN": -100.9, "PBEsol": -94.4, "LDA": -80.2, "HSE06": -114.7}, {"member": "-2%", "r²SCAN+rVV10": -31.6, "r²SCAN": -48.4, "PBEsol": -43.5, "LDA": -27.0, "HSE06": -60.8}, {"member": "-1%", "r²SCAN+rVV10": 18.0, "r²SCAN": 1.5, "PBEsol": 5.0, "LDA": 23.2, "HSE06": -9.4}, {"member": "0%", "r²SCAN+rVV10": 65.3, "r²SCAN": 49.4, "PBEsol": 51.5, "LDA": 71.3, "HSE06": 39.9}, {"member": "1%", "note": "Its own record lists a doubt. The cell that is listed as the monoclinic phase is strongly distorted, and lies 25% of the way to another variant of itself.", "r²SCAN": 59.7, "PBEsol": 54.8, "LDA": 55.6, "HSE06": 55.5}, {"member": "2%", "r²SCAN+rVV10": 19.6, "r²SCAN": 23.7, "PBEsol": 13.9, "LDA": 13.6, "HSE06": 28.0}, {"member": "3%", "r²SCAN+rVV10": -19.5, "r²SCAN": -14.6, "PBEsol": -26.7, "LDA": -29.6, "HSE06": -12.6}]}, {"quantity": "the tetragonal (P4₂/nmc) phase's energy over that of the polar phase in the film's named orientation, in meV per formula unit", "methods_and_checks": ["DFT, from structures that the learned potential PET-MAD proposed. Each semilocal functional has its own relaxations, and any other method is a single point on those of r²SCAN+rVV10. A film is a bulk cell, strained from its own composition's stress-free polar phase. This phase takes its lowest orientation on that plane in r²SCAN+rVV10, while the polar one that it's set against isn't turned. The other methods mostly keep that orientation, which needn't be their lowest. The nearest checks against measurements follow, for r²SCAN+rVV10. The tetragonal phase's energy over the monoclinic's at 0 K, against the heats of that change in hot HfO2 and ZrO2: 28% too high on 2 values (mark 30%); the change is 98% off. This missed our marks. Whether the dopants with which one lab found a high remanent polarisation (Y, La, Sr, Ba, Nd, Sm and Er) favour polar over monoclinic HfO2, at 6.25%, more than those with a low one (Al, Ga, In, Mg, Co and Ni): 42 of 42 pairs go the right way. This met our marks. The order within either group wasn't tested. Which way HfO2's phases move with more Y, Sr, Ba, Mg or Ce, against experiment: 5 of 6 go the right way. This met our marks. The wrong one is Mg's."], "members": [{"member": "-3%", "note": "Its own record lists a doubt. In r²SCAN, the tetragonal phase distorted past our own limits for counting it as that phase.", "r²SCAN+rVV10": -18.8, "PBEsol": -18.9, "LDA": -33.8, "HSE06": -16.0}, {"member": "-2%", "r²SCAN+rVV10": 10.3, "r²SCAN": 15.4, "PBEsol": 9.6, "LDA": -8.8, "HSE06": 15.3}, {"member": "-1%", "r²SCAN+rVV10": 22.8, "r²SCAN": 26.2, "PBEsol": 22.5, "LDA": 8.3, "HSE06": 27.8}, {"member": "0%", "r²SCAN+rVV10": 32.1, "r²SCAN": 34.1, "PBEsol": 32.7, "LDA": 22.7, "HSE06": 36.9}, {"member": "1%", "r²SCAN+rVV10": 38.0, "r²SCAN": 38.5, "PBEsol": 39.4, "LDA": 33.6, "HSE06": 42.1}, {"member": "2%", "r²SCAN+rVV10": 39.3, "r²SCAN": 37.7, "PBEsol": 40.6, "LDA": 40.4, "HSE06": 40.9}, {"member": "3%", "note": "Its own record lists a doubt. The cell that is listed as tetragonal is so only on average. It has distorted with the cell's own period, and only 0% of the Hf and Zr that could have eight bonds keep them. An undistorted tetragonal phase would lie higher. In r²SCAN, the tetragonal phase relaxed to a structure nearer to the polar phase.", "r²SCAN+rVV10": 30.3, "PBEsol": 30.2, "LDA": 32.9, "HSE06": 30.9}], "agreement": {"margin": 2.0, "all methods": {"on_each_member's_sign": {"agree": 6, "disagree": 1}, "on_each_pair's_order": {"agree": 18, "disagree": 1, "too_close_to_tell": 2}}, "PBEsol against r²SCAN+rVV10": {"on_each_member's_sign": {"agree": 7, "disagree": 0}, "on_each_pair's_order": {"agree": 19, "disagree": 0, "too_close_to_tell": 2}, "mean_difference": 0.3, "mean_absolute_difference_as_percent_of_the_mean_size": 2.3, "mean_absolute_difference_in_changes_between_members_as_percent_of_their_mean_size": 4.3}, "LDA against r²SCAN+rVV10": {"on_each_member's_sign": {"agree": 6, "disagree": 1}, "on_each_pair's_order": {"agree": 18, "disagree": 0, "too_close_to_tell": 3}, "mean_difference": -8.39, "mean_absolute_difference_as_percent_of_the_mean_size": 34.5, "mean_absolute_difference_in_changes_between_members_as_percent_of_their_mean_size": 44.9}, "HSE06 against r²SCAN+rVV10": {"on_each_member's_sign": {"agree": 7, "disagree": 0}, "on_each_pair's_order": {"agree": 19, "disagree": 0, "too_close_to_tell": 2}, "mean_difference": 3.41, "mean_absolute_difference_as_percent_of_the_mean_size": 12.5, "mean_absolute_difference_in_changes_between_members_as_percent_of_their_mean_size": 9.2}, "r²SCAN against r²SCAN+rVV10": {"on_each_member's_sign": {"agree": 5, "disagree": 0}, "on_each_pair's_order": {"agree": 9, "disagree": 0, "too_close_to_tell": 1}, "mean_difference": 1.88, "mean_absolute_difference_as_percent_of_the_mean_size": 8.8, "mean_absolute_difference_in_changes_between_members_as_percent_of_their_mean_size": 22.3}}}, {"quantity": "the best-oriented polar phase's energy over that of the polar phase in the film's named orientation, in meV per formula unit", "methods_and_checks": ["DFT, from structures that the learned potential PET-MAD proposed. Each semilocal functional has its own relaxations, and any other method is a single point on those of r²SCAN+rVV10. A film is a bulk cell, strained from its own composition's stress-free polar phase. This phase takes its lowest orientation on that plane in r²SCAN+rVV10, while the polar one that it's set against isn't turned. The other methods mostly keep that orientation, which needn't be their lowest. The nearest checks against measurements follow, for r²SCAN+rVV10. The tetragonal phase's energy over the monoclinic's at 0 K, against the heats of that change in hot HfO2 and ZrO2: 28% too high on 2 values (mark 30%); the change is 98% off. This missed our marks. Whether the dopants with which one lab found a high remanent polarisation (Y, La, Sr, Ba, Nd, Sm and Er) favour polar over monoclinic HfO2, at 6.25%, more than those with a low one (Al, Ga, In, Mg, Co and Ni): 42 of 42 pairs go the right way. This met our marks. The order within either group wasn't tested. Which way HfO2's phases move with more Y, Sr, Ba, Mg or Ce, against experiment: 5 of 6 go the right way. This met our marks. The wrong one is Mg's."], "members": [{"member": "-3%", "r²SCAN+rVV10": 0.0, "r²SCAN": 0.0, "PBEsol": 0.0, "LDA": 0.0, "HSE06": 0.0}, {"member": "-2%", "r²SCAN+rVV10": 0.0, "r²SCAN": 0.0, "PBEsol": 0.0, "LDA": 0.0, "HSE06": 0.0}, {"member": "-1%", "r²SCAN+rVV10": 0.0, "r²SCAN": 0.0, "PBEsol": 0.0, "LDA": 0.0, "HSE06": 0.0}, {"member": "0%", "r²SCAN+rVV10": 0.0, "r²SCAN": 0.0, "PBEsol": 0.0, "LDA": 0.0, "HSE06": 0.0}, {"member": "1%", "r²SCAN+rVV10": 0.0, "r²SCAN": 0.0, "PBEsol": 0.0, "LDA": 0.0, "HSE06": 0.0}, {"member": "2%", "r²SCAN+rVV10": 0.0, "r²SCAN": 0.0, "PBEsol": 0.0, "LDA": 0.0, "HSE06": 0.0}, {"member": "3%", "r²SCAN+rVV10": 0.0, "r²SCAN": 0.0, "PBEsol": 0.0, "LDA": 0.0, "HSE06": 0.0}], "agreement": {"margin": 2.0, "all methods": {"on_each_member's_sign": {"agree": 0, "disagree": 0, "too_close_to_tell": 7}, "on_each_pair's_order": {"agree": 0, "disagree": 0, "too_close_to_tell": 21}}, "r²SCAN against r²SCAN+rVV10": {"on_each_member's_sign": {"agree": 0, "disagree": 0, "too_close_to_tell": 7}, "on_each_pair's_order": {"agree": 0, "disagree": 0, "too_close_to_tell": 21}, "mean_difference": 0.0, "mean_absolute_difference_as_percent_of_the_mean_size": null, "mean_absolute_difference_in_changes_between_members_as_percent_of_their_mean_size": null}, "PBEsol against r²SCAN+rVV10": {"on_each_member's_sign": {"agree": 0, "disagree": 0, "too_close_to_tell": 7}, "on_each_pair's_order": {"agree": 0, "disagree": 0, "too_close_to_tell": 21}, "mean_difference": 0.0, "mean_absolute_difference_as_percent_of_the_mean_size": null, "mean_absolute_difference_in_changes_between_members_as_percent_of_their_mean_size": null}, "LDA against r²SCAN+rVV10": {"on_each_member's_sign": {"agree": 0, "disagree": 0, "too_close_to_tell": 7}, "on_each_pair's_order": {"agree": 0, "disagree": 0, "too_close_to_tell": 21}, "mean_difference": 0.0, "mean_absolute_difference_as_percent_of_the_mean_size": null, "mean_absolute_difference_in_changes_between_members_as_percent_of_their_mean_size": null}, "HSE06 against r²SCAN+rVV10": {"on_each_member's_sign": {"agree": 0, "disagree": 0, "too_close_to_tell": 7}, "on_each_pair's_order": {"agree": 0, "disagree": 0, "too_close_to_tell": 21}, "mean_difference": 0.0, "mean_absolute_difference_as_percent_of_the_mean_size": null, "mean_absolute_difference_in_changes_between_members_as_percent_of_their_mean_size": null}}}, {"quantity": "the polar phase's gap, in eV", "methods_and_checks": ["DFT, from structures that the learned potential PET-MAD proposed. Each semilocal functional has its own relaxations, and any other method is a single point on those of r²SCAN+rVV10. A film is a bulk cell, strained from its own composition's stress-free polar phase. The gap counts a defect's level. The nearest checks against measurements follow. The HSE06 gap, against a film of Hf0.5Zr0.5O2: 6% too high on 1 value (mark 10%). This met our marks."], "members": [{"member": "-3%", "r²SCAN+rVV10": 4.44, "r²SCAN": 4.42, "PBEsol": 3.88, "LDA": 3.91, "HSE06": 5.56}, {"member": "-2%", "r²SCAN+rVV10": 4.46, "r²SCAN": 4.45, "PBEsol": 3.92, "LDA": 3.95, "HSE06": 5.58}, {"member": "-1%", "r²SCAN+rVV10": 4.43, "r²SCAN": 4.43, "PBEsol": 3.9, "LDA": 3.93, "HSE06": 5.55}, {"member": "0%", "r²SCAN+rVV10": 4.4, "r²SCAN": 4.4, "PBEsol": 3.87, "LDA": 3.9, "HSE06": 5.52}, {"member": "1%", "r²SCAN+rVV10": 4.37, "r²SCAN": 4.38, "PBEsol": 3.84, "LDA": 3.86, "HSE06": 5.49}, {"member": "2%", "r²SCAN+rVV10": 4.35, "r²SCAN": 4.39, "PBEsol": 3.82, "LDA": 3.82, "HSE06": 5.47}, {"member": "3%", "r²SCAN+rVV10": 4.37, "r²SCAN": 4.43, "PBEsol": 3.84, "LDA": 3.8, "HSE06": 5.49}], "agreement": {"margin": 0.03, "all methods": {"on_each_member's_sign": {"agree": 7, "disagree": 0}, "on_each_pair's_order": {"agree": 6, "disagree": 1, "too_close_to_tell": 14}}, "r²SCAN against r²SCAN+rVV10": {"on_each_member's_sign": {"agree": 7, "disagree": 0}, "on_each_pair's_order": {"agree": 6, "disagree": 0, "too_close_to_tell": 15}, "mean_difference": 0.0114, "mean_absolute_difference_as_percent_of_the_mean_size": 0.5, "mean_absolute_difference_in_changes_between_members_as_percent_of_their_mean_size": 66.0}, "PBEsol against r²SCAN+rVV10": {"on_each_member's_sign": {"agree": 7, "disagree": 0}, "on_each_pair's_order": {"agree": 11, "disagree": 0, "too_close_to_tell": 10}, "mean_difference": -0.536, "mean_absolute_difference_as_percent_of_the_mean_size": 12.2, "mean_absolute_difference_in_changes_between_members_as_percent_of_their_mean_size": 20.8}, "LDA against r²SCAN+rVV10": {"on_each_member's_sign": {"agree": 7, "disagree": 0}, "on_each_pair's_order": {"agree": 11, "disagree": 0, "too_close_to_tell": 10}, "mean_difference": -0.521, "mean_absolute_difference_as_percent_of_the_mean_size": 11.8, "mean_absolute_difference_in_changes_between_members_as_percent_of_their_mean_size": 54.7}, "HSE06 against r²SCAN+rVV10": {"on_each_member's_sign": {"agree": 7, "disagree": 0}, "on_each_pair's_order": {"agree": 12, "disagree": 0, "too_close_to_tell": 9}, "mean_difference": 1.12, "mean_absolute_difference_as_percent_of_the_mean_size": 25.4, "mean_absolute_difference_in_changes_between_members_as_percent_of_their_mean_size": 0.0}}}, {"quantity": "the barrier to uniform reversal by the tetragonal structure, in meV per formula unit", "methods_and_checks": ["DFT, from structures that the learned potential PET-MAD proposed. Each semilocal functional has its own relaxations, and any other method is a single point on those of r²SCAN+rVV10. A film is a bulk cell, strained from its own composition's stress-free polar phase. A barrier is its top over the starting state, so it leaves out the larger climb from any lower structure on the way. Barriers have no measured values. The nearest checks against measurements follow, for r²SCAN+rVV10. The steepest slope of a uniform reversal's energy against its polarisation, on the route where it's least, against the coercive fields along c of (111) HfO2 films with Ce, Y or Zr: 7.7 times as large on 5 values (mark 50%). This missed our marks. Films switch by nuclei and moving walls."], "members": [{"member": "-3%", "r²SCAN+rVV10": 31.2, "r²SCAN": 29.7, "PBEsol": 28.5, "LDA": 24.2, "HSE06": 27.4}, {"member": "-2%", "r²SCAN+rVV10": 37.1, "r²SCAN": 35.3, "PBEsol": 35.0, "LDA": 31.3, "HSE06": 34.2}, {"member": "-1%", "r²SCAN+rVV10": 41.3, "r²SCAN": 39.3, "PBEsol": 40.0, "LDA": 37.1, "HSE06": 39.2}, {"member": "0%", "r²SCAN+rVV10": 43.4, "r²SCAN": 41.7, "PBEsol": 43.2, "LDA": 41.8, "HSE06": 42.1}, {"member": "1%", "r²SCAN+rVV10": 44.1, "r²SCAN": 42.2, "PBEsol": 45.0, "LDA": 45.1, "HSE06": 43.6}, {"member": "2%", "r²SCAN+rVV10": 43.6, "r²SCAN": 40.5, "PBEsol": 45.4, "LDA": 47.3, "HSE06": 41.9}, {"member": "3%", "r²SCAN+rVV10": 36.8, "r²SCAN": 32.6, "PBEsol": 38.7, "LDA": 45.7, "HSE06": 33.2}], "agreement": {"margin": 2.0, "all methods": {"on_each_member's_sign": {"agree": 7, "disagree": 0}, "on_each_pair's_order": {"agree": 12, "disagree": 3, "too_close_to_tell": 6}}, "r²SCAN against r²SCAN+rVV10": {"on_each_member's_sign": {"agree": 7, "disagree": 0}, "on_each_pair's_order": {"agree": 16, "disagree": 0, "too_close_to_tell": 5}, "mean_difference": -2.31, "mean_absolute_difference_as_percent_of_the_mean_size": 5.8, "mean_absolute_difference_in_changes_between_members_as_percent_of_their_mean_size": 18.9}, "PBEsol against r²SCAN+rVV10": {"on_each_member's_sign": {"agree": 7, "disagree": 0}, "on_each_pair's_order": {"agree": 16, "disagree": 0, "too_close_to_tell": 5}, "mean_difference": -0.243, "mean_absolute_difference_as_percent_of_the_mean_size": 3.9, "mean_absolute_difference_in_changes_between_members_as_percent_of_their_mean_size": 40.6}, "LDA against r²SCAN+rVV10": {"on_each_member's_sign": {"agree": 7, "disagree": 0}, "on_each_pair's_order": {"agree": 13, "disagree": 2, "too_close_to_tell": 6}, "mean_difference": -0.714, "mean_absolute_difference_as_percent_of_the_mean_size": 11.6, "mean_absolute_difference_in_changes_between_members_as_percent_of_their_mean_size": 122.7}, "HSE06 against r²SCAN+rVV10": {"on_each_member's_sign": {"agree": 7, "disagree": 0}, "on_each_pair's_order": {"agree": 17, "disagree": 0, "too_close_to_tell": 4}, "mean_difference": -2.27, "mean_absolute_difference_as_percent_of_the_mean_size": 5.7, "mean_absolute_difference_in_changes_between_members_as_percent_of_their_mean_size": 26.8}}}, {"quantity": "the barrier to uniform reversal across the cation planes, in meV per formula unit", "methods_and_checks": ["DFT, from structures that the learned potential PET-MAD proposed. Each semilocal functional has its own relaxations, and any other method is a single point on those of r²SCAN+rVV10. A film is a bulk cell, strained from its own composition's stress-free polar phase. A barrier is its top over the starting state, so it leaves out the larger climb from any lower structure on the way. Barriers have no measured values. The nearest checks against measurements follow, for r²SCAN+rVV10. The steepest slope of a uniform reversal's energy against its polarisation, on the route where it's least, against the coercive fields along c of (111) HfO2 films with Ce, Y or Zr: 7.7 times as large on 5 values (mark 50%). This missed our marks. Films switch by nuclei and moving walls."], "members": [{"member": "-3%", "r²SCAN+rVV10": 113.0, "r²SCAN": 127.1, "PBEsol": 121.6, "LDA": 117.5, "HSE06": 147.8}, {"member": "-2%", "r²SCAN+rVV10": 122.7, "r²SCAN": 135.6, "PBEsol": 129.8, "LDA": 126.4, "HSE06": 156.6}, {"member": "-1%", "r²SCAN+rVV10": 129.2, "r²SCAN": 141.6, "PBEsol": 135.4, "LDA": 132.8, "HSE06": 162.4}, {"member": "0%", "r²SCAN+rVV10": 132.3, "r²SCAN": 144.7, "PBEsol": 137.8, "LDA": 135.8, "HSE06": 165.3}, {"member": "1%", "r²SCAN+rVV10": 132.6, "r²SCAN": 145.4, "PBEsol": 137.2, "LDA": 135.4, "HSE06": 166.0}, {"member": "2%", "r²SCAN+rVV10": 131.6, "r²SCAN": 145.6, "PBEsol": 134.9, "LDA": 132.3, "HSE06": 166.3}, {"member": "3%", "r²SCAN+rVV10": 131.5, "r²SCAN": 147.8, "PBEsol": 132.9, "LDA": 128.3, "HSE06": 169.1}], "agreement": {"margin": 2.0, "all methods": {"on_each_member's_sign": {"agree": 7, "disagree": 0}, "on_each_pair's_order": {"agree": 11, "disagree": 4, "too_close_to_tell": 6}}, "r²SCAN against r²SCAN+rVV10": {"on_each_member's_sign": {"agree": 7, "disagree": 0}, "on_each_pair's_order": {"agree": 15, "disagree": 0, "too_close_to_tell": 6}, "mean_difference": 13.6, "mean_absolute_difference_as_percent_of_the_mean_size": 10.6, "mean_absolute_difference_in_changes_between_members_as_percent_of_their_mean_size": 20.3}, "PBEsol against r²SCAN+rVV10": {"on_each_member's_sign": {"agree": 7, "disagree": 0}, "on_each_pair's_order": {"agree": 12, "disagree": 1, "too_close_to_tell": 8}, "mean_difference": 5.24, "mean_absolute_difference_as_percent_of_the_mean_size": 4.1, "mean_absolute_difference_in_changes_between_members_as_percent_of_their_mean_size": 38.3}, "LDA against r²SCAN+rVV10": {"on_each_member's_sign": {"agree": 7, "disagree": 0}, "on_each_pair's_order": {"agree": 12, "disagree": 1, "too_close_to_tell": 8}, "mean_difference": 2.23, "mean_absolute_difference_as_percent_of_the_mean_size": 2.5, "mean_absolute_difference_in_changes_between_members_as_percent_of_their_mean_size": 37.2}, "HSE06 against r²SCAN+rVV10": {"on_each_member's_sign": {"agree": 7, "disagree": 0}, "on_each_pair's_order": {"agree": 15, "disagree": 0, "too_close_to_tell": 6}, "mean_difference": 34.4, "mean_absolute_difference_as_percent_of_the_mean_size": 26.9, "mean_absolute_difference_in_changes_between_members_as_percent_of_their_mean_size": 22.8}}}, {"quantity": "the barrier on the lowest free path found, in meV per formula unit", "methods_and_checks": ["DFT, from structures that the learned potential PET-MAD proposed. Each semilocal functional has its own relaxations, and any other method is a single point on those of r²SCAN+rVV10. A film is a bulk cell, strained from its own composition's stress-free polar phase. A barrier is its top over the starting state, so it leaves out the larger climb from any lower structure on the way. On a free path the rows of atoms needn't reverse in step, so its barrier depends on the cell's size. The main method is r²SCAN+rVV10. The other methods have only the saddle that is highest in the main one. Barriers have no measured values. The nearest checks against measurements follow, for r²SCAN+rVV10. The steepest slope of a uniform reversal's energy against its polarisation, on the route where it's least, against the coercive fields along c of (111) HfO2 films with Ce, Y or Zr: 7.7 times as large on 5 values (mark 50%). This missed our marks. Films switch by nuclei and moving walls."], "members": [{"member": "-3%", "note": "Its own record lists a doubt. In PET-MAD the free path passes through a structure 16 meV per formula unit below both polar states. The barrier that is given counts from the start, and the climb out of that structure is larger.", "r²SCAN+rVV10": 10.7, "r²SCAN": 9.4, "PBEsol": 8.6, "LDA": 6.1, "HSE06": 8.9}, {"member": "-2%", "note": "Its own record lists a doubt. In PET-MAD the free path passes through a structure 28 meV per formula unit below both polar states. The barrier that is given counts from the start, and the climb out of that structure is larger.", "r²SCAN+rVV10": 19.4, "r²SCAN": 20.8, "PBEsol": 19.5, "LDA": 20.7, "HSE06": 24.1}, {"member": "-1%", "r²SCAN+rVV10": 31.8, "r²SCAN": 32.5, "PBEsol": 29.6, "LDA": 32.6, "HSE06": 36.2}, {"member": "0%", "r²SCAN+rVV10": 43.2, "r²SCAN": 41.6, "PBEsol": 43.1, "LDA": 41.7, "HSE06": 42.0}, {"member": "1%", "note": "Its own record lists a doubt. r²SCAN+rVV10 found no saddle near the free path's top, which was only relaxed across PET-MAD's path, and wasn't relaxed in other functionals. The free path's top lies at 1.73 eV a cell in PET-MAD and 0.43 in r²SCAN+rVV10, where an atom has moved 0.68 Å from the path. So the search is a poor guide here, and it wasn't tested that this saddle still joins the two states.", "r²SCAN+rVV10": 13.4, "HSE06": 16.1}, {"member": "2%", "r²SCAN+rVV10": 23.2, "r²SCAN": 25.8, "PBEsol": 21.9, "LDA": 21.6, "HSE06": 29.0}, {"member": "3%", "note": "Its own record lists a doubt. In PET-MAD the free path passes through a structure 25 meV per formula unit below both polar states. The barrier that is given counts from the start, and the climb out of that structure is larger.", "r²SCAN+rVV10": 19.9, "r²SCAN": 23.0, "PBEsol": 18.1, "LDA": 17.0, "HSE06": 26.2}], "agreement": {"margin": 2.0, "all methods": {"on_each_member's_sign": {"agree": 7, "disagree": 0}, "on_each_pair's_order": {"agree": 19, "disagree": 1, "too_close_to_tell": 1}}, "HSE06 against r²SCAN+rVV10": {"on_each_member's_sign": {"agree": 7, "disagree": 0}, "on_each_pair's_order": {"agree": 20, "disagree": 0, "too_close_to_tell": 1}, "mean_difference": 2.99, "mean_absolute_difference_as_percent_of_the_mean_size": 16.6, "mean_absolute_difference_in_changes_between_members_as_percent_of_their_mean_size": 29.2}, "r²SCAN against r²SCAN+rVV10": {"on_each_member's_sign": {"agree": 6, "disagree": 0}, "on_each_pair's_order": {"agree": 14, "disagree": 0, "too_close_to_tell": 1}, "mean_difference": 0.817, "mean_absolute_difference_as_percent_of_the_mean_size": 7.2, "mean_absolute_difference_in_changes_between_members_as_percent_of_their_mean_size": 17.7}, "PBEsol against r²SCAN+rVV10": {"on_each_member's_sign": {"agree": 6, "disagree": 0}, "on_each_pair's_order": {"agree": 14, "disagree": 0, "too_close_to_tell": 1}, "mean_difference": -1.23, "mean_absolute_difference_as_percent_of_the_mean_size": 5.1, "mean_absolute_difference_in_changes_between_members_as_percent_of_their_mean_size": 8.9}, "LDA against r²SCAN+rVV10": {"on_each_member's_sign": {"agree": 6, "disagree": 0}, "on_each_pair's_order": {"agree": 13, "disagree": 0, "too_close_to_tell": 2}, "mean_difference": -1.42, "mean_absolute_difference_as_percent_of_the_mean_size": 8.6, "mean_absolute_difference_in_changes_between_members_as_percent_of_their_mean_size": 20.0}}}, {"quantity": "the polarisation that reverses by the tetragonal structure, in μC/cm²", "methods_and_checks": ["DFT, from structures that the learned potential PET-MAD proposed. Each semilocal functional has its own relaxations, and any other method is a single point on those of r²SCAN+rVV10. A film is a bulk cell, strained from its own composition's stress-free polar phase. The nearest checks against measurements follow, for r²SCAN+rVV10. The polarisation by the tetragonal route, against spontaneous ones inferred from Y-doped HfO2 films: 12% off on 3 values (mark 20%). This met our marks. That polarisation, against √3 times the remanent one of (111) HfO2 films with Ce, Y or Zr: 2.1 times as large on 5 values (mark 20%); the changes are 46% off; 2 of 2 go the right way. This missed our marks. A remanent value counts only the part of a film that is polar and switches."], "members": [{"member": "-3%", "r²SCAN+rVV10": 59.6, "r²SCAN": 57.8, "PBEsol": 59.6, "LDA": 60.8}, {"member": "-2%", "r²SCAN+rVV10": 57.9, "r²SCAN": 56.3, "PBEsol": 58.4, "LDA": 59.8}, {"member": "-1%", "r²SCAN+rVV10": 55.9, "r²SCAN": 54.2, "PBEsol": 56.6, "LDA": 58.2}, {"member": "0%", "r²SCAN+rVV10": 53.7, "r²SCAN": 51.7, "PBEsol": 54.5, "LDA": 56.4}, {"member": "1%", "r²SCAN+rVV10": 51.0, "r²SCAN": 48.7, "PBEsol": 51.9, "LDA": 54.4}, {"member": "2%", "r²SCAN+rVV10": 47.7, "r²SCAN": 44.9, "PBEsol": 48.8, "LDA": 51.9}, {"member": "3%", "r²SCAN+rVV10": 43.4, "r²SCAN": 40.0, "PBEsol": 44.7, "LDA": 49.0}], "agreement": {"margin": 0.3, "all methods": {"on_each_member's_sign": {"agree": 7, "disagree": 0}, "on_each_pair's_order": {"agree": 21, "disagree": 0}}, "r²SCAN against r²SCAN+rVV10": {"on_each_member's_sign": {"agree": 7, "disagree": 0}, "on_each_pair's_order": {"agree": 21, "disagree": 0}, "mean_difference": -2.23, "mean_absolute_difference_as_percent_of_the_mean_size": 4.2, "mean_absolute_difference_in_changes_between_members_as_percent_of_their_mean_size": 11.0}, "PBEsol against r²SCAN+rVV10": {"on_each_member's_sign": {"agree": 7, "disagree": 0}, "on_each_pair's_order": {"agree": 21, "disagree": 0}, "mean_difference": 0.757, "mean_absolute_difference_as_percent_of_the_mean_size": 1.4, "mean_absolute_difference_in_changes_between_members_as_percent_of_their_mean_size": 7.2}, "LDA against r²SCAN+rVV10": {"on_each_member's_sign": {"agree": 7, "disagree": 0}, "on_each_pair's_order": {"agree": 21, "disagree": 0}, "mean_difference": 3.04, "mean_absolute_difference_as_percent_of_the_mean_size": 5.8, "mean_absolute_difference_in_changes_between_members_as_percent_of_their_mean_size": 25.6}}}, {"quantity": "the polarisation that reverses across the cation planes, in μC/cm²", "methods_and_checks": ["DFT, from structures that the learned potential PET-MAD proposed. Each semilocal functional has its own relaxations, and any other method is a single point on those of r²SCAN+rVV10. A film is a bulk cell, strained from its own composition's stress-free polar phase. The nearest checks against measurements follow, for r²SCAN+rVV10. The polarisation by the tetragonal route, against spontaneous ones inferred from Y-doped HfO2 films: 12% off on 3 values (mark 20%). This met our marks. That polarisation, against √3 times the remanent one of (111) HfO2 films with Ce, Y or Zr: 2.1 times as large on 5 values (mark 20%); the changes are 46% off; 2 of 2 go the right way. This missed our marks. A remanent value counts only the part of a film that is polar and switches."], "members": [{"member": "-3%", "r²SCAN+rVV10": 64.1, "r²SCAN": 65.3, "PBEsol": 64.6, "LDA": 65.3}, {"member": "-2%", "r²SCAN+rVV10": 64.6, "r²SCAN": 65.6, "PBEsol": 64.7, "LDA": 65.1}, {"member": "-1%", "r²SCAN+rVV10": 65.4, "r²SCAN": 66.5, "PBEsol": 65.3, "LDA": 65.5}, {"member": "0%", "r²SCAN+rVV10": 66.5, "r²SCAN": 67.8, "PBEsol": 66.2, "LDA": 66.1}, {"member": "1%", "r²SCAN+rVV10": 67.9, "r²SCAN": 69.6, "PBEsol": 67.6, "LDA": 67.0}, {"member": "2%", "r²SCAN+rVV10": 70.0, "r²SCAN": 72.2, "PBEsol": 69.5, "LDA": 68.2}, {"member": "3%", "r²SCAN+rVV10": 73.1, "r²SCAN": 75.8, "PBEsol": 72.3, "LDA": 70.0}], "agreement": {"margin": 0.3, "all methods": {"on_each_member's_sign": {"agree": 7, "disagree": 0}, "on_each_pair's_order": {"agree": 19, "disagree": 0, "too_close_to_tell": 2}}, "r²SCAN against r²SCAN+rVV10": {"on_each_member's_sign": {"agree": 7, "disagree": 0}, "on_each_pair's_order": {"agree": 20, "disagree": 0, "too_close_to_tell": 1}, "mean_difference": 1.6, "mean_absolute_difference_as_percent_of_the_mean_size": 2.4, "mean_absolute_difference_in_changes_between_members_as_percent_of_their_mean_size": 19.4}, "PBEsol against r²SCAN+rVV10": {"on_each_member's_sign": {"agree": 7, "disagree": 0}, "on_each_pair's_order": {"agree": 20, "disagree": 0, "too_close_to_tell": 1}, "mean_difference": -0.2, "mean_absolute_difference_as_percent_of_the_mean_size": 0.6, "mean_absolute_difference_in_changes_between_members_as_percent_of_their_mean_size": 13.2}, "LDA against r²SCAN+rVV10": {"on_each_member's_sign": {"agree": 7, "disagree": 0}, "on_each_pair's_order": {"agree": 19, "disagree": 0, "too_close_to_tell": 2}, "mean_difference": -0.629, "mean_absolute_difference_as_percent_of_the_mean_size": 1.7, "mean_absolute_difference_in_changes_between_members_as_percent_of_their_mean_size": 45.9}}}]}